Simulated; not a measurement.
{"formula": "KAg2ZrF8", "space_group": "P-1", "property": "relaxed structure and formation energy", "method": {"name": "r²SCAN", "program": "dft", "known_error": "On oxides and halides in our tests, it missed measured formation enthalpies by 0.07 eV per atom and volumes by 1% on average. Its competing phases and elements may have used any of our builds. Put on one zero, their energies agreed within 0.13 meV per atom in nine of ten, but about one magnetic run in fifty ended in another state."}, "notes": ["A learned potential took the relaxation's first steps, and DFT finished it. No distortion of lower symmetry was looked for, except any that an order of spins or orbitals brings, so the crystal may be unstable against one.", "The hull is built from a list of measured and predicted phases of these elements, in the same method. Most of those were relaxed by a learned potential and then loosely by DFT, which in a few left the potential's cell as it was.", "In our tests the cohesive energies of 22 transition metals missed by 0.4 eV per atom on average, and a compound carries its elements' errors in proportion.", "A label such as F1 counts that element's sites, in the structure's order.", "The formation energy is relative to bcc K, fcc Ag, ω-Zr (lower in r²SCAN than its usual form) and F₂ molecules.", "Our list of phases has no other structure of this formula, so none was compared.", "Its gap is called direct or indirect in the zone of the magnetic cell, which is twice as large as the crystal's primitive cell and folds its bands.", "r²SCAN can choose the wrong magnetic order, or give one to a crystal that really has none."], "caution": "Some of these results are doubtful; see the notes after them.", "structure": {"cell": {"a": 4.72, "b": 5.391, "c": 7.572, "alpha": 94.86, "beta": 91.88, "gamma": 93.38}, "sites": [["K", "1a", 0, 0, 0], ["Ag", "2i", 0.4616, 0.4916, 0.7639], ["Zr", "1b", 0, 0, 0.5], ["F", "2i", 0.1201, 0.7711, 0.2966], ["F", "2i", 0.152, 0.7923, 0.6858], ["F", "2i", 0.3564, 0.2354, 0.5089], ["F", "2i", 0.4832, 0.2646, -0.0048]], "relaxed_in": "r²SCAN", "before_relaxation": {"source": "a calculated one from the Alexandria database", "space_group": "P-1", "cell": {"a": 4.948, "b": 5.537, "c": 7.64, "alpha": 93.72, "beta": 91.02, "gamma": 92.61}, "sites": [["K", "1a", 0, 0, 0], ["Ag", "2i", 0.4635, 0.4894, 0.763], ["Zr", "1b", 0, 0, 0.5], ["F", "2i", 0.1509, 0.7949, 0.2975], ["F", "2i", 0.1599, 0.7954, 0.6851], ["F", "2i", 0.3297, 0.2456, 0.5165], ["F", "2i", 0.4409, 0.2716, 0.0048]]}}, "values": {"formation_energy_eV_per_atom": -2.687, "energy_above_hull_meV_per_atom": 83, "cohesive_energy_eV_per_atom": 4.3, "band_gap_eV": 0.54, "gap_is_direct": true, "least_direct_gap_eV": 0.54, "density_g_per_cm3": 4.32, "volume_Å3_per_atom": 15.96, "magnetic_order": "antiferromagnetic", "kind_of_order_is_decided_in_this_method": false, "net_moment_μB_per_formula_unit": 0.0, "dimensions_of_bonding": 3, "is_polar": false, "nearest_neighbours_Å": {"Zr–F": 2.01, "Ag–F": 2.15, "K–F": 2.62}, "neighbours": {"K": "8 F at 2.62 to 2.90 Å", "Ag": "6 F at 2.15 to 2.77 Å [1 more F at 3.02 Å]", "Zr": "6 F (4 at 2.01 and 2 at 2.04 Å) [ZrF₆ octahedron, angles 85 to 95°]", "F1 and F2": "1 Zr at 2.01 Å, 1 Ag at 2.34 to 2.53 Å and 1 K at 2.68 to 2.71 Å", "F3": "1 Zr at 2.04 Å and 2 Ag at 2.30 and 2.77 Å", "F4": "2 Ag at 2.15 and 2.22 Å (109° apart) and 2 K at 2.62 and 2.90 Å"}, "shortest_distances_of_other_pairs_Å": {"Ag–Ag": 3.57, "Ag–Zr": 3.73, "K–Zr": 3.79, "K–Ag": 3.9}, "lowest_mixture_of_other_formulas": [{"formula": "KZrF5", "space_group": "P-1", "share_of_atoms": 0.583, "formation_energy_eV_per_atom": -3.844, "structure_is_from": "the Materials Project"}, {"formula": "Ag3F4", "space_group": "I-42d", "share_of_atoms": 0.292, "formation_energy_eV_per_atom": -1.241, "structure_is_by_analogy": true}, {"formula": "AgF2", "space_group": "Pbca", "share_of_atoms": 0.125, "formation_energy_eV_per_atom": -1.328, "structure_is_from": "the Materials Project"}], "energy_above_that_mixture_meV_per_atom": 83}, "notes_on_the_results": {"notes": ["Through its 6 F, Ag shares edges with 2 Ag, and corners with 4 Zr. Through its 6 F, Zr shares corners with 8 Ag. That count leaves out K.", "The magnetic order is undecided, since the lowest states are too close to rank with confidence.", "The gap depends on the order: in r²SCAN and on the same k-points, another state, with a net moment of 1.0 μB per formula unit, has a gap that is 0.21 eV narrower.", "Where a spin is spread over several atoms, as here, the gap in r²SCAN was typically about half of HSE06's in our tests."]}, "run_times": {"relaxation_and_ground_state": ["The learned potential PET-MAD, first guess at the structure, which DFT may not use (12 atoms): 13 s on 4 vCPUs (AMD EPYC).", "r²SCAN single point, 2 runs (12 atoms): 11 s (72 k-points, light settings) and 24 s (60 k-points, spin-polarised) on 4 vCPUs (Intel Xeon).", "r²SCAN single point, 31 runs (spin-polarised): from 7 s (12 atoms, 72 k-points, light settings) to 76 s (48 atoms, 24 k-points, light settings) on 16 vCPUs (Intel Xeon), summing to 11 min.", "r²SCAN relaxation (12 atoms, 96 k-points, spin-polarised, 6 steps): 33 s on 16 vCPUs (Intel Xeon).", "r²SCAN single point with band energies, 3 runs (24 atoms, 108 k-points, spin-polarised): from 47 s (bands at 15 k-points) to 1.8 min (bands at 200 k-points) on 16 vCPUs (Intel Xeon), summing to 3.6 min.", "Together these used 4.1 vCPU-hours."]}}